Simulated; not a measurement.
{"formula": "Y2MgPtO6", "space_group": "P2_1/c", "property": "Seebeck coefficient against doping and temperature", "of": {"carriers": "holes"}, "method": {"name": "Boltzmann equation at a constant relaxation time, on HSE06's bands with spin–orbit coupling, as our own script fitted them to its levels and r²SCAN's", "program": "The DFT code and BoltzTraP2 26.3.1", "known_error": "In our only tests with gaps over 1 eV in r²SCAN, on three oxides and TiCoSb, whose gaps reach 2.2 eV, it fell short of all 14 measured coefficients, typically by a third."}, "notes": ["BoltzTraP2 interpolated the bands from 91 k-points that symmetry leaves distinct, and misses further points near the edges by about 1 meV.", "Each mass is that of one parabolic band with as many holes and the same conductivity or Seebeck coefficient.", "The values without an axis are for grains of all orientations side by side. In so low a symmetry the axes are the conductivity's principal ones, which are found anew at each doping and temperature.", "While one sign of carrier conducts, the coefficient depends on how the relaxation time changes with energy, and not on its length. The second set of values has scattering in proportion to the density of states, which in doped crystals missed measurements by more, nearly always falling short, and sometimes had the wrong sign.", "The highest power factor is sought among the dopings of 10¹⁷ to 10²¹ per cm³ that give the coefficient the carriers' own sign, and leave the Fermi level within 0.5 eV of the gap.", "Doping only moves the Fermi level in the static crystal's bands, which is crude at 10²¹ per cm³. Phonon drag and polarons are left out, and whether the crystal can be so doped or so heated isn't calculated.", "The remaining notes are on the crystal's structure and ground state.", "In our tests on compounds of Rh, Ir, Pd, Pt or Au with oxygen or a halogen, the gap in r²SCAN was typically 30 to 50% narrower than HSE06's, which may itself be too wide."], "structure": {"cell": {"a": 5.308, "b": 5.665, "c": 9.271, "beta": 124.46}, "sites": [["Y", "4e", 0.271, 0.0727, 0.7496], ["Mg", "2a", 0, 0, 0], ["Pt", "2d", 0.5, 0, 0.5], ["O", "4e", 0.1326, 0.0463, 0.2525], ["O", "4e", 0.2491, 0.6936, 0.0591], ["O", "4e", 0.3749, 0.1969, 0.06]], "relaxed_in": "r²SCAN", "starting_structure": "a guess, made by putting other elements into another crystal's structure, and relaxing or resizing it with learned potentials"}, "values": {"net_doping_per_cm3": [1e+18, 1e+19, 1e+20, 1e+21], "seebeck_coefficient_microvolt_per_K": {"300 K": [595, 398, 209, 77], "600 K": [705, 507, 312, 140], "900 K": [764, 566, 369, 180]}, "seebeck_coefficient_with_scattering_by_density_of_states_microvolt_per_K": {"300 K": [532, 335, 149, -8], "600 K": [628, 430, 234, 54], "900 K": [692, 493, 296, 107]}, "seebeck_coefficient_by_axis_microvolt_per_K": {"best conducting": {"300 K": [594, 396, 207, 80], "600 K": [705, 507, 312, 139], "900 K": [762, 564, 367, 178]}, "second": {"300 K": [595, 398, 210, 66], "600 K": [698, 500, 305, 131], "900 K": [760, 562, 365, 179]}, "third": {"300 K": [598, 400, 211, 87], "600 K": [714, 516, 321, 150], "900 K": [771, 572, 375, 186]}}, "conductivity_over_relaxation_time_1e18_per_ohm_m_s": {"300 K": [0.012, 0.12, 1.1, 7.7], "600 K": [0.0075, 0.074, 0.72, 5.4], "900 K": [0.0048, 0.048, 0.47, 3.9]}, "conductivity_over_relaxation_time_by_axis_1e18_per_ohm_m_s": {"best conducting": {"300 K": [0.013, 0.13, 1.2, 8.6], "600 K": [0.0082, 0.082, 0.79, 6.0], "900 K": [0.0053, 0.053, 0.52, 4.3]}, "second": {"300 K": [0.013, 0.13, 1.2, 8.3], "600 K": [0.008, 0.08, 0.77, 5.6], "900 K": [0.005, 0.05, 0.49, 4.0]}, "third": {"300 K": [0.0091, 0.091, 0.88, 6.2], "600 K": [0.0061, 0.061, 0.59, 4.6], "900 K": [0.0041, 0.041, 0.4, 3.4]}}, "fermi_level_below_the_valence_band_top_eV": {"300 K": [-0.11, -0.05, 0.01, 0.12], "600 K": [-0.3, -0.18, -0.06, 0.08], "900 K": [-0.53, -0.35, -0.17, 0.02]}, "conductivity_mass_in_electron_masses": {"300 K": [2.4, 2.4, 2.5, 3.6], "600 K": [3.8, 3.8, 3.9, 5.2], "900 K": [5.9, 5.9, 6.0, 7.2]}, "seebeck_mass_in_electron_masses": {"300 K": [2.2, 2.2, 2.2, 2.7], "600 K": [2.6, 2.6, 2.6, 2.8], "900 K": [2.7, 2.7, 2.7, 2.7]}, "highest_power_factor_over_relaxation_time_1e10_W_per_m_K2_s": {"300 K": 5.5, "600 K": 11, "900 K": 13}, "doping_at_that_power_factor_per_cm3": {"300 K": 3e+20, "600 K": 6e+20, "900 K": 9e+20}, "seebeck_coefficient_at_that_power_factor_microvolt_per_K": {"300 K": 139, "600 K": 170, "900 K": 186}, "gap_of_these_bands_eV": 3.89}, "ground_state": {"method": "r²SCAN", "program": "dft", "energy_above_hull_meV_per_atom": 20, "magnetic_order": "none"}, "notes_on_the_results": {"notes": ["The bands are r²SCAN's, corrected by a fit to HSE06's own levels at 41 k-points. Near the edges the fit misses a point that is left out of it by about 1 meV, on average.", "The bands have a gap of 3.89 eV, against a gap of 2.56 eV in r²SCAN with spin–orbit coupling.", "Within 0.3 eV of their top, the valence bands have maxima at the zone-boundary point k = (0.5, 0.5, −0.5) (one valley), at Γ (one valley, 0.14 eV lower), at the zone-boundary point k = (0.5, 0, 0) (one valley, 0.15 eV lower) and at the zone-boundary point k = (0.5, 0.5, −0.5) (one valley, 0.19 eV lower). Here k is in the reciprocal axes of the conventional cell. Valleys with a barrier of under 15 meV between them count as one."]}, "run_times": {"this_property": ["r²SCAN+SOC single point with band energies, 4 runs (20 atoms, 48 k-points): from 10 s (bands at 6 k-points) to 33 s (bands at 55 k-points) on 16 vCPUs, summing to 78 s.", "Gaussian-process model of a hybrid's correction to the bands, 3 runs: 1 to 2 s each on 4 vCPUs (AMD EPYC), summing to 5 s.", "HSE06+SOC single point with band energies, 4 runs (20 atoms, 24 k-points, light settings): from 57 s to 2.2 min (both of those: bands at 9 k-points) on 32 vCPUs, summing to 6.4 min.", "BoltzTraP2, band interpolation and Boltzmann transport (20 atoms, 10 bands, 91 irreducible k-points): 5 s on 4 vCPUs (AMD EPYC).", "BoltzTraP2, band interpolation and search for valleys (20 atoms, 10 bands, 91 irreducible k-points): 2 s on 4 vCPUs (AMD EPYC).", "Together these used 3.8 vCPU-hours."]}}